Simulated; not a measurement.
{"formula": "AgBi2SbS6", "space_group": "R3", "property": "second-order optical susceptibility", "method": {"name": "r²SCAN perturbation theory to third order, for the electrons at low frequency with the ions held, on the structure from r²SCAN+rVV10", "program": "The DFT code, with our own scripts for the figures over directions", "known_error": "In our tests on CdTe, ZnGeP₂, GaAs and ZnO, whose gaps in r²SCAN are under 1.5 eV, the largest entries were 1.2, 1.2, 1.35 and 3.2 times those measured with infrared light (ZnO's by Zu et al., arXiv:2304.14532), and a smaller entry was far rougher."}, "notes": ["The response has local fields but no excitons, and keeps r²SCAN's own gap, which is about 0.9 eV on its k-mesh, though a mesh can miss the band edges.", "d is half of χ⁽²⁾, in Voigt's notation with x along a and z along c. Symmetry, and Kleinman's at low frequency, gives the entries that aren't listed, and all change sign in the inverted crystal.", "A powder's d is Kurtz and Perry's root mean square over orientations, which ignores phase matching. The largest d is a size, without its sign.", "Where a cation has a lone pair, as Pb, Bi and Sn can, r²SCAN can greatly overstate the polar distortion, as it did in PbTiO₃ and Sn₂P₂S₆.", "The tests that give the known error had no compound of Bi.", "The values leave out spin–orbit coupling.", "The remaining notes are on the crystal's structure and ground state.", "r²SCAN+rVV10 puts Cu's and Ag's filled d levels too high, so such a compound's gap is typically 0.6 to 1.1 eV too narrow, and can close."], "values": {"powder_d_pm_per_V": 37.5, "largest_d_with_pump_and_harmonic_polarised_alike_pm_per_V": 53.6, "light_polarised_for_that_d": "at θ = 76° from z and φ = 12° from x", "d_pm_per_V": {"d11": 38.1, "d33": -35.4, "d22": -28.8, "d31": 15.3}, "refractive_indices_for_light_polarised": {"across c": 3.367, "along c": 3.182}, "miller_ratio_pm_per_V": 0.038}, "structure": {"cell": {"a": 6.931, "c": 17.429}, "sites": [["Ag", "3a", 0, 0, 0], ["Bi", "3a", 0, 0, 0.2288], ["Bi", "3a", 0, 0, 0.7499], ["Sb", "3a", 0, 0, 0.4355], ["S", "9b", 0.0057, 0.4038, 0.1815], ["S", "9b", 0.0588, 0.6799, 0.0072]], "relaxed_in": "r²SCAN+rVV10", "starting_structure": "a calculated one from the Alexandria database"}, "ground_state": {"method": "r²SCAN+rVV10", "program": "dft", "energy_above_hull_meV_per_atom": 69, "magnetic_order": "none"}, "notes_on_the_results": {"notes": ["Miller's ratio is the powder's d over the cube of the mean linear susceptibility. The run bounds its own numerical error at 0.11 pm/V in an entry of d."]}, "run_times": {"this_property": ["r²SCAN DFPT Raman tensors and χ⁽²⁾ with their ground state (10 atoms, 4×4×4 k-mesh, 7×7×7 k-mesh for the density and further k-points of its own for the field's response): 5.9 min on 16 vCPUs (Intel Xeon)."]}}